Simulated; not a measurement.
{"subject": "Diffusion of Al in place of Ni, with one Ni vacancy, along the (111) twin boundary of NiSi (MnP type)", "series": ["Vacancies, alone or with a guest, diffusing along the (111) twin boundary of NiSi (MnP type), in which the moving element changes", "Diffusion of Al in place of Ni, with one Ni vacancy, along grain boundaries of NiSi (MnP type), in which the boundary changes"], "method": "Plane-wave PAW r²SCAN, at a cutoff of 480 eV, with no spin–orbit coupling, zero-point energy, tunnelling or entropy. The periodic cell has 240 sites and one defect, 10.1 Å from its images. Its size is fixed, as are the atoms at its second boundary, 12.7 Å away. The perfect crystal's cell has 96 sites, and meshes that are about as dense. A learned potential proposed the defect's forms and the hops between them, some of several atoms at once, within about 4.5 Å of the boundary. An optimiser of ours then relaxed on r²SCAN's forces the forms that might be lowest, and the forms and saddles of the lowest routes, aiming at 0.03 eV/Å, on 4 k-points and with a Gaussian smearing of 0.25 eV. Those runs had no spin. It passed by those of the host's hops that the potential, corrected by the case's DFT results, put about 0.3 eV or more under their route's top. Hops in which atoms pass from site to site in a ring round the cell, or that take an antisite about half its width from the rest of the defect, were left out. Each relaxed hop was traced from end to end, in steps that move no atom by more than about 1 Å, so a short one may have no points but its ends and its top. No frequencies were calculated. Each energy is a single point on 21 k-points, with a search for lower electronic states, extrapolated from a smearing of 0.15 eV. There the program solves a few k-points and interpolates to the rest, and the search's trials take a coarser mesh. The other methods are such single points on r²SCAN's deciding structures, on 21 k-points, scaled to their own volume of NiSi: PBEsol (360 eV, lengths × 0.9978) and RPBE (360 eV, lengths × 1.0162). Lengths, charges and moments are r²SCAN's. A route is a chain of hops that carries Al on without end, at least partly along the named direction, and its migration barrier is its highest point over that defect's lowest form. A guest and its vacancy or extra atom travel together, within about half the cell's width, so routes on which they part are left out. Of the host's atoms only Ni was sent from site to site, so forms and routes with antisites weren't sought, though any that turned up count. They could raise or lower the barrier. Each migration barrier counts from the lowest state in its own cell, so where the boundary binds the mover it can have a higher one than the crystal and still carry more.", "known_errors": "In random cases without a gap, a second search, twice as hard and on another potential, changed the easiest direction's value by 0.03 eV on average (2% of the mean value), and by over 0.1 eV in 4 of 32, and the other direction's by 0.02 eV on average (1% of the mean value), and by over 0.1 eV in 3 of 32. In tests, mostly of metals' grain boundaries, a new search in a cell of about twice the area changed the easiest direction's value by 0.15 eV on average (8% of the mean value), and by over 0.1 eV in 7 of 12, and the other direction's by 0.13 eV on average (6% of the mean value), and by over 0.1 eV in 3 of 11. One ordered boundary or interface at 0 K isn't a real one, which is more disordered and has many routes. ", "lab_check": "Too few measurements could be compared to pass or fail our migration barriers in conducting compounds. The mean error of r²SCAN was 1.56 eV for 3 loosely measured activation energies of guests in films of TiN (205% of their size, with all of ours too high). Such measurements disagree widely, and a film may have open gaps between its grains.", "clean_boundary": {"method": "r²SCAN", "crystal": "MnP type", "disorientation_deg": 83.43, "energy_J_m2": 0.748, "excess_volume_A": 0.21, "work_of_separation_J_m2": 3.09, "roomiest_hole_radius_A": 2.15, "roomiest_hole_radius_in_the_bulk_A": 1.93, "repeat_in_coincidence_cells": 1, "found_by": "A search of 1,863 trials on interatomic potentials, ranked by the learned PET-MAD, varied the grains' slide, the boundary's number of atoms and its repeat, at the crystal's composition. r²SCAN relaxed the lowest candidates, and this is the lowest of those that ended soundly, or the simplest that ties with it.", "parted_faces": "That work of separation is to the faces that its cut leaves. "}, "doubts": ["At the boundary a lone Ni vacancy's lowest route passes through antisites in r²SCAN. Those weren't sought systematically beside the guest, so the guest's barrier may be too high, and its values don't compare with that vacancy's.", "Some of these results are doubtful; see the notes after them."], "in_the_perfect_crystal": [{"defect": "Al in place of Ni, with one Ni vacancy", "searched": {"PET-MAD": {"starts": 44, "forms": 49, "paths": 209}, "r²SCAN": {"forms": 9, "paths": 7}}, "forms": [{"form": "A", "Al": {"neighbours_A": {"Si": [2.43, 2.49, 2.5, 2.54, 2.54, 2.58], "Ni": [2.53, 2.6, 2.62, 2.7]}, "next_atom_beyond_those_A": 3.22, "Voronoi_volume_A3": 13.1, "from_the_nearest_Ni_site_A": 0.07, "Bader_charge_e": 2.1}, "emptiest_Ni_site_before_it_was_emptied": {"neighbours_A": {"Si": [2.26, 2.31, 2.31, 2.36, 2.39, 2.39], "Ni": [2.64, 2.64, 2.69, 2.69]}, "next_atom_beyond_those_A": 3.34, "Voronoi_volume_A3": 11.5}, "nearest_atom_to_that_site_now_A": 2.01, "Al_to_that_A": 3.84, "over_the_lowest_form_eV": {"r²SCAN": 0.0}}, {"form": "B", "Al": {"neighbours_A": {"Si": [2.43, 2.49, 2.51, 2.54, 2.6, 2.6], "Ni": [2.57, 2.58, 2.59, 2.73]}, "next_atom_beyond_those_A": 3.13, "Voronoi_volume_A3": 13.3, "from_the_nearest_Ni_site_A": 0.12, "Bader_charge_e": 2.08}, "emptiest_Ni_site_before_it_was_emptied": {"neighbours_A": {"Si": [2.26, 2.31, 2.31, 2.36, 2.39, 2.39], "Ni": [2.64, 2.64, 2.69, 2.69]}, "next_atom_beyond_those_A": 3.34, "Voronoi_volume_A3": 11.5}, "nearest_atom_to_that_site_now_A": 1.85, "Al_to_that_A": 4.14, "over_the_lowest_form_eV": {"r²SCAN": 0.08}}, {"form": "C", "Al": {"neighbours_A": {"Si": [2.45, 2.49, 2.49, 2.51, 2.51, 2.55], "Ni": [2.55, 2.55, 2.63]}, "next_atom_beyond_those_A": 3.29, "Voronoi_volume_A3": 13.6, "from_the_nearest_Ni_site_A": 0.09, "Bader_charge_e": 2.08}, "emptiest_Ni_site_before_it_was_emptied": {"neighbours_A": {"Si": [2.26, 2.31, 2.31, 2.36, 2.39, 2.39], "Ni": [2.64, 2.64, 2.69, 2.69]}, "next_atom_beyond_those_A": 3.34, "Voronoi_volume_A3": 11.5}, "nearest_atom_to_that_site_now_A": 2.2, "Al_to_that_A": 2.64, "over_the_lowest_form_eV": {"r²SCAN": 0.25}}, {"form": "D", "Al": {"neighbours_A": {"Ni": [2.31, 2.49, 2.57, 2.65], "Si": [2.42, 2.45, 2.5, 2.53, 2.54, 2.73]}, "next_atom_beyond_those_A": 3.22, "Voronoi_volume_A3": 12.7, "from_the_nearest_Ni_site_A": 0.18, "Bader_charge_e": 2.16}, "emptiest_Ni_site_before_it_was_emptied": {"neighbours_A": {"Si": [2.26, 2.31, 2.31, 2.36, 2.39, 2.39], "Ni": [2.64, 2.64, 2.69, 2.69]}, "next_atom_beyond_those_A": 3.34, "Voronoi_volume_A3": 11.5}, "nearest_atom_to_that_site_now_A": 2.11, "Al_to_that_A": 3.51, "host_atoms_well_off_their_sites": 1, "over_the_lowest_form_eV": {"r²SCAN": 1.74}}], "main_hops": [{"hop": 1, "between_forms": ["C", "C"], "atoms_that_move_A": [["Al", 2.59]], "Al_at_the_top": {"neighbours_A": {"Si": [2.33, 2.33, 2.63, 2.65], "Ni": [2.57, 2.58]}, "next_atom_beyond_those_A": 3.0, "Voronoi_volume_A3": 15.4, "Bader_charge_e": 1.94}, "top_over_its_two_ends_eV": {"r²SCAN": [1.13, 1.13]}, "top_over_the_lowest_form_eV": {"r²SCAN": 1.38}}, {"hop": 2, "between_forms": ["D", "C"], "atoms_that_move_A": [["Ni", 2.12]], "Ni_at_the_top": {"neighbours_A": {"Si": [2.17, 2.2, 2.23], "Al": [2.39]}, "next_atom_beyond_those_A": 2.72, "Voronoi_volume_A3": 14.0, "Bader_charge_e": -0.69}, "top_over_its_two_ends_eV": {"r²SCAN": [0.49, 1.98]}, "top_over_the_lowest_form_eV": {"r²SCAN": 2.23}}], "lowest_route_in_any_direction": {"hops_in_a_repeat": 16, "repeat_A": 3.34, "highest_hop": 2, "migration_barrier_eV": {"r²SCAN": 2.23, "PBEsol": 2.17, "RPBE": 1.96}}}], "at_the_boundary": [{"defect": "Al in place of Ni, with one Ni vacancy", "searched": {"PET-MAD": {"starts": 159, "forms": 257, "paths": 653}, "r²SCAN": {"forms": 15, "paths": 3, "further_tops_looked_at": 10}}, "forms": [{"form": "A", "Al": {"height_A": 1.0, "neighbours_A": {"Ni": [2.48, 2.53, 2.6, 2.63], "Si": [2.5, 2.58, 2.63, 2.81, 2.87, 2.96]}, "next_atom_beyond_those_A": 3.26, "Voronoi_volume_A3": 14.8, "from_the_nearest_Ni_site_A": 0.58}, "emptiest_Ni_site_before_it_was_emptied": {"height_A": 2.76, "neighbours_A": {"Si": [2.27, 2.28, 2.28, 2.32, 2.38, 2.42], "Ni": [2.59, 2.67, 2.71, 2.72]}, "next_atom_beyond_those_A": 3.33, "Voronoi_volume_A3": 11.3}, "nearest_atom_to_that_site_now_A": 1.76, "Al_to_that_A": 4.15, "over_the_lowest_form_eV": {"r²SCAN": 0.0}}, {"form": "B", "Al": {"height_A": 0.96, "neighbours_A": {"Ni": [2.46, 2.52, 2.55, 2.68], "Si": [2.51, 2.56, 2.57, 2.64, 2.93, 3.05]}, "next_atom_beyond_those_A": 3.21, "Voronoi_volume_A3": 14.4, "from_the_nearest_Ni_site_A": 0.6}, "emptiest_Ni_site_before_it_was_emptied": {"height_A": 1.3, "neighbours_A": {"Si": [2.23, 2.24, 2.32, 2.33, 2.33], "Ni": [2.6, 2.62, 2.67, 2.75]}, "next_atom_beyond_those_A": 3.16, "Voronoi_volume_A3": 11.9}, "nearest_atom_to_that_site_now_A": 2.05, "Al_to_that_A": 3.93, "over_the_lowest_form_eV": {"r²SCAN": 0.02}}, {"form": "C", "Al": {"height_A": 0.92, "neighbours_A": {"Ni": [2.43, 2.51, 2.52, 2.86], "Si": [2.51, 2.58, 2.59, 2.62, 3.0]}, "next_atom_beyond_those_A": 3.1, "Voronoi_volume_A3": 14.6, "from_the_nearest_Ni_site_A": 0.63}, "emptiest_Ni_site_before_it_was_emptied": {"height_A": 0.0, "neighbours_A": {"Si": [2.33, 2.33, 2.37, 2.37, 2.58, 2.58], "Ni": [2.7, 2.75, 2.75, 2.93, 2.93]}, "next_atom_beyond_those_A": 3.51, "Voronoi_volume_A3": 12.9}, "nearest_atom_to_that_site_now_A": 1.96, "Al_to_that_A": 4.02, "over_the_lowest_form_eV": {"r²SCAN": 0.07}}, {"form": "D", "Al": {"height_A": 0.99, "neighbours_A": {"Ni": [2.39, 2.49, 2.6, 2.77], "Si": [2.43, 2.51, 2.57, 2.58, 2.63]}, "next_atom_beyond_those_A": 3.14, "Voronoi_volume_A3": 13.7, "from_the_nearest_Ni_site_A": 0.31}, "emptiest_Ni_site_before_it_was_emptied": {"height_A": 1.55, "neighbours_A": {"Si": [2.32, 2.32, 2.33, 2.34, 2.36], "Ni": [2.62, 2.64, 2.69, 2.69]}, "next_atom_beyond_those_A": 3.11, "Voronoi_volume_A3": 12.7}, "nearest_atom_to_that_site_now_A": 2.1, "Al_to_that_A": 4.0, "over_the_lowest_form_eV": {"r²SCAN": 0.55}}], "main_hops": [{"hop": 1, "between_forms": ["B", "D"], "atoms_that_move_A": [["Al", 3.98]], "Al_at_the_top": {"height_A": 0.39, "neighbours_A": {"Si": [2.3, 2.35, 2.4, 2.48], "Ni": [2.38, 2.52, 2.58, 2.7]}, "next_atom_beyond_those_A": 3.27, "Voronoi_volume_A3": 15.3}, "top_over_its_two_ends_eV": {"r²SCAN": [2.36, 1.83]}, "top_over_the_lowest_form_eV": {"r²SCAN": 2.38}}], "lowest_route_along_[1-10]": {"hops_in_a_repeat": 13, "repeat_A": {"[1-10]": 1.83, "normal to [1-10]": 6.23}, "highest_hop": 1, "migration_barrier_eV": {"r²SCAN": 2.38, "PBEsol": 2.62, "RPBE": 2.28}}, "lowest_route_along_the_normal_to_[1-10]": {"hops_in_a_repeat": 13, "repeat_A": {"[1-10]": 1.83, "normal to [1-10]": 6.23}, "highest_hop": 1, "migration_barrier_eV": {"r²SCAN": 2.38, "PBEsol": 2.62, "RPBE": 2.28}}}], "result": {"in the perfect crystal": {"migration_barrier_eV": {"r²SCAN": 2.23, "PBEsol": 2.17, "RPBE": 1.96}}, "along [1-10]": {"migration_barrier_eV": {"r²SCAN": 2.38, "PBEsol": 2.62, "RPBE": 2.28}}, "along the normal to [1-10]": {"migration_barrier_eV": {"r²SCAN": 2.38, "PBEsol": 2.62, "RPBE": 2.28}}, "segregation_energy_eV_negative_if_bound": {"r²SCAN": -1.42, "PBEsol": -1.52, "RPBE": -1.24}, "easiest_top_over_the_lowest_state_in_the_perfect_crystal_eV": {"r²SCAN": 0.97, "PBEsol": 1.09, "RPBE": 1.04}, "easiest_direction_less_the_perfect_crystal_eV": {"r²SCAN": 0.15, "PBEsol": 0.44, "RPBE": 0.33}, "agreement": "The methods agree on the sign. In r²SCAN, PBEsol and RPBE the migration barrier is higher along the boundary. They span 0.29 eV, or 66% of the largest.", "with_the_segregation_energy_counted": {"about": "That difference plus the segregation energy is the change in the activation energy of the flux that this defect carries, while it's dilute and in equilibrium with the perfect crystal. A strongly bound one soon fills its sites, and then gains less. Another defect may carry more.", "easiest_direction_less_the_perfect_crystal_eV": {"r²SCAN": -1.27, "PBEsol": -1.08, "RPBE": -0.92}, "agreement": "The methods agree on the sign. In r²SCAN, PBEsol and RPBE that flux has a lower activation energy along the boundary. They span 0.35 eV, or 28% of the largest."}, "log10_rates": {"about": "The common logarithm of (kT/h) exp(−E/kT), per second, with that migration barrier as E. The prefactor is assumed, and entropies and correlation are left out, so it may be off by a few powers of ten. It's for a defect that is already there.", "at_100_C": {"easiest direction": {"r²SCAN": -19.3, "PBEsol": -22.5, "RPBE": -17.9, "spread": 4.6}, "perfect crystal": {"r²SCAN": -17.2, "PBEsol": -16.4, "RPBE": -13.6, "spread": 3.6}}, "at_400_C": {"easiest direction": {"r²SCAN": -4.7, "PBEsol": -6.5, "RPBE": -3.9, "spread": 2.6}, "perfect crystal": {"r²SCAN": -3.5, "PBEsol": -3.1, "RPBE": -1.5, "spread": 2.0}}}}, "structures": {"of": "Al in place of Ni, with one Ni vacancy, at the boundary, relaxed in r²SCAN", "cell_A": [[10.3848, 6.2326, 0.0], [-7.9396, 6.2326, 0.0], [0.0, 0.0, 25.4229]], "boundary_at_z_A": 12.71, "symbols": "Si Si Si Si Si Si Si Si Si Si Si Si Si Si Si Si Si Si Si Si Si Si Si Si Ni Ni Ni Ni Ni Ni Ni Ni Ni Ni Ni Ni Ni Ni Ni Ni Ni Ni Si Si Si Si Si Si Si Si Si Si Si Si Si Si Si Si Si Si Si Si Si Si Si Si Si Si Si Si Si Si Si Si Si Si Si Si Si Si Si Si Si Si Si Si Si Si Si Si Si Si Si Si Si Si Si Si Si Si Si Si Si Si Si Si Si Si Si Si Si Si Si Si Si Si Si Si Si Si Si Si Si Si Si Si Si Si Si Si Si Si Si Si Si Si Si Si Ni Ni Ni Ni Ni Ni Ni Ni Ni Ni Ni Ni Ni Ni Ni Ni Ni Ni Ni Ni Ni Ni Ni Ni Ni Ni Ni Ni Ni Ni Ni Ni Ni Ni Ni Ni Ni Ni Ni Ni Ni Ni Ni Ni Ni Ni Ni Ni Ni Ni Ni Ni Ni Ni Ni Ni Ni Ni Ni Ni Ni Ni Ni Ni Ni Ni Ni Ni Ni Ni Ni Ni Ni Ni Ni Ni Ni Ni Ni Ni Ni Ni Ni Ni Ni Ni Ni Ni Ni Ni Ni Ni Ni Ni Ni Ni Ni Ni Ni Ni Al", "lowest_form_A": [[3.91, 1.01, 1.13], [-0.04, 3.24, 1.3], [3.63, 4.26, 1.33], [1.5, 0.35, 1.65], [1.5, 0.35, 23.77], [3.63, 4.26, 24.09], [-0.04, 3.24, 24.12], [3.91, 1.01, 24.29], [2.08, 7.24, 1.13], [-1.87, 9.48, 1.3], [1.79, 10.5, 1.33], [-0.33, 6.58, 1.65], [-0.33, 6.58, 23.77], [1.79, 10.5, 24.09], [-1.87, 9.48, 24.12], [2.08, 7.24, 24.29], [8.19, 7.24, 1.13], [4.24, 9.48, 1.3], [7.9, 10.5, 1.33], [5.78, 6.58, 1.65], [5.78, 6.58, 23.77], [7.9, 10.5, 24.09], [4.24, 9.48, 24.12], [8.19, 7.24, 24.29], [-0.79, 5.01, 0.0], [0.1, 1.31, 0.0], [2.18, 2.55, 1.3], [1.4, 5.04, 1.55], [1.4, 5.04, 23.87], [2.18, 2.55, 24.12], [-2.62, 11.25, 0.0], [-1.73, 7.55, 0.0], [0.35, 8.78, 1.3], [-0.43, 11.27, 1.55], [-0.43, 11.27, 23.87], [0.35, 8.78, 24.12], [3.48, 11.25, 0.0], [4.38, 7.55, 0.0], [6.46, 8.78, 1.3], [5.68, 11.27, 1.55], [5.68, 11.27, 23.87], [6.46, 8.78, 24.12], [2.14, 2.19, 3.5], [1.82, 5.49, 3.81], [4.29, 4.51, 3.88], [-0.3, 1.54, 4.25], [0.32, 3.44, 5.96], [1.85, 0.51, 6.31], [2.46, 5.74, 6.4], [3.99, 2.82, 6.74], [4.61, 4.74, 8.46], [0.02, 1.75, 8.82], [2.47, 0.72, 8.87], [2.15, 4.06, 9.2], [2.77, 5.85, 11.06], [0.46, 2.09, 11.36], [4.37, 3.1, 11.38], [0.37, 5.22, 11.57], [0.33, 5.19, 13.84], [4.28, 2.98, 14.01], [0.61, 1.93, 14.05], [2.75, 5.86, 14.38], [2.12, 4.03, 16.21], [2.42, 0.72, 16.52], [-0.02, 1.7, 16.59], [4.56, 4.66, 16.95], [3.95, 2.78, 18.66], [2.44, 5.72, 19.03], [1.81, 0.48, 19.1], [0.29, 3.42, 19.46], [-0.32, 1.53, 21.17], [4.27, 4.49, 21.53], [1.81, 5.47, 21.61], [2.13, 2.17, 21.92], [0.32, 8.42, 3.51], [-0.0, 11.72, 3.82], [2.47, 10.74, 3.91], [-2.12, 7.78, 4.24], [-1.51, 9.68, 5.95], [0.0, 6.74, 6.3], [0.64, 11.98, 6.4], [2.16, 9.04, 6.78], [2.93, 10.9, 8.64], [-1.84, 7.96, 8.8], [0.64, 7.0, 8.87], [0.35, 10.31, 9.2], [0.95, 12.12, 11.05], [-1.19, 8.18, 11.36], [2.47, 9.17, 11.41], [-1.49, 11.46, 11.57], [-1.48, 11.44, 13.84], [2.43, 9.15, 14.04], [-1.22, 8.17, 14.03], [0.92, 12.1, 14.37], [0.29, 10.26, 16.21], [0.6, 6.96, 16.52], [-1.86, 7.94, 16.59], [2.73, 10.9, 16.95], [2.12, 9.02, 18.67], [0.6, 11.95, 19.02], [-0.02, 6.72, 19.11], [-1.54, 9.65, 19.46], [-2.15, 7.76, 21.17], [2.44, 10.72, 21.53], [-0.02, 11.7, 21.61], [0.3, 8.4, 21.92], [6.42, 8.41, 3.5], [6.1, 11.72, 3.8], [8.56, 10.73, 3.88], [3.98, 7.77, 4.26], [4.58, 9.67, 5.96], [6.12, 6.75, 6.33], [6.76, 11.99, 6.36], [8.24, 9.03, 6.74], [8.83, 10.93, 8.43], [4.23, 8.07, 8.89], [6.76, 6.97, 8.91], [6.39, 10.27, 9.21], [7.15, 12.06, 11.0], [4.88, 8.28, 11.35], [8.52, 9.25, 11.4], [4.26, 10.91, 11.42], [4.6, 11.44, 13.7], [8.54, 9.21, 14.03], [4.9, 8.17, 14.05], [7.03, 12.08, 14.36], [6.39, 10.26, 16.2], [6.71, 6.97, 16.52], [4.25, 7.96, 16.59], [8.84, 10.91, 16.96], [8.23, 9.02, 18.67], [6.71, 11.95, 19.02], [6.08, 6.72, 19.1], [4.57, 9.65, 19.46], [3.96, 7.76, 21.17], [8.55, 10.72, 21.53], [6.09, 11.71, 21.61], [6.41, 8.4, 21.92], [5.39, 0.02, 2.48], [4.41, 2.53, 2.75], [0.43, 3.71, 3.68], [1.42, 0.02, 4.0], [3.56, 1.27, 4.97], [2.58, 3.75, 5.24], [-1.38, 4.97, 6.15], [5.7, 1.28, 6.53], [1.73, 2.5, 7.47], [0.73, 4.99, 7.72], [2.87, 6.24, 8.72], [3.86, 2.56, 9.02], [-0.15, 3.74, 9.93], [-1.08, 6.21, 10.17], [2.11, 3.63, 11.4], [5.0, 1.2, 12.66], [4.16, 4.93, 12.75], [2.06, 3.65, 14.0], [2.86, 1.14, 14.23], [-1.14, 6.19, 15.19], [-0.16, 3.68, 15.47], [3.83, 2.5, 16.37], [2.84, 6.2, 16.71], [0.71, 4.96, 17.7], [1.69, 2.47, 17.94], [5.66, 1.25, 18.88], [-1.42, 4.95, 19.25], [2.55, 3.73, 20.18], [3.54, 1.23, 20.43], [1.41, 0.0, 21.42], [0.42, 3.69, 21.75], [4.41, 2.52, 22.66], [5.38, 0.01, 22.93], [3.56, 6.25, 2.49], [2.58, 8.76, 2.76], [-1.4, 9.94, 3.66], [-0.41, 6.25, 3.99], [1.73, 7.49, 5.0], [0.76, 9.98, 5.26], [-3.22, 11.22, 6.17], [3.86, 7.51, 6.55], [-0.1, 8.74, 7.46], [-1.07, 11.22, 7.72], [1.09, 12.44, 8.7], [2.04, 8.79, 9.06], [-1.93, 9.93, 9.92], [-2.95, 12.49, 10.24], [1.03, 7.4, 11.14], [0.25, 9.91, 11.41], [3.23, 7.42, 12.71], [2.28, 11.07, 12.76], [0.22, 9.88, 14.0], [1.0, 7.38, 14.27], [-2.96, 12.42, 15.2], [-1.99, 9.91, 15.46], [2.0, 8.74, 16.38], [1.0, 12.43, 16.71], [-1.12, 11.2, 17.7], [-0.14, 8.7, 17.95], [3.83, 7.49, 18.88], [-3.25, 11.18, 19.24], [0.72, 9.96, 20.18], [1.7, 7.47, 20.43], [-0.42, 6.24, 21.42], [-1.42, 9.92, 21.75], [2.58, 8.76, 22.67], [3.55, 6.24, 22.93], [9.67, 6.25, 2.49], [8.69, 8.76, 2.76], [4.71, 9.93, 3.67], [5.7, 6.25, 4.0], [7.84, 7.48, 4.99], [6.84, 9.98, 5.25], [2.88, 11.21, 6.24], [9.97, 7.51, 6.55], [5.96, 8.73, 7.52], [5.05, 11.22, 7.66], [7.12, 12.46, 8.71], [8.14, 8.76, 9.01], [3.23, 12.55, 10.3], [7.12, 7.43, 11.16], [6.33, 9.97, 11.43], [9.28, 7.46, 12.72], [8.43, 11.15, 12.74], [6.32, 9.9, 14.0], [7.12, 7.41, 14.27], [3.16, 12.4, 15.17], [4.12, 9.93, 15.44], [8.11, 8.74, 16.39], [7.1, 12.43, 16.69], [4.99, 11.2, 17.7], [5.97, 8.7, 17.95], [9.94, 7.48, 18.88], [2.86, 11.18, 19.24], [6.83, 9.96, 20.18], [7.81, 7.47, 20.43], [5.68, 6.24, 21.42], [4.69, 9.92, 21.75], [8.68, 8.76, 22.66], [9.66, 6.24, 22.93], [2.72, 1.09, 11.71]], "top_of_the_easiest_route_A": [[3.91, 1.01, 1.13], [-0.04, 3.24, 1.3], [3.63, 4.26, 1.33], [1.5, 0.35, 1.65], [1.5, 0.35, 23.77], [3.63, 4.26, 24.09], [-0.04, 3.24, 24.12], [3.91, 1.01, 24.29], [2.08, 7.24, 1.13], [-1.87, 9.48, 1.3], [1.79, 10.5, 1.33], [-0.33, 6.58, 1.65], [-0.33, 6.58, 23.77], [1.79, 10.5, 24.09], [-1.87, 9.48, 24.12], [2.08, 7.24, 24.29], [8.19, 7.24, 1.13], [4.24, 9.48, 1.3], [7.9, 10.5, 1.33], [5.78, 6.58, 1.65], [5.78, 6.58, 23.77], [7.9, 10.5, 24.09], [4.24, 9.48, 24.12], [8.19, 7.24, 24.29], [-0.79, 5.01, 0.0], [0.1, 1.31, 0.0], [2.18, 2.55, 1.3], [1.4, 5.04, 1.55], [1.4, 5.04, 23.87], [2.18, 2.55, 24.12], [-2.62, 11.25, 0.0], [-1.73, 7.55, 0.0], [0.35, 8.78, 1.3], [-0.43, 11.27, 1.55], [-0.43, 11.27, 23.87], [0.35, 8.78, 24.12], [3.48, 11.25, 0.0], [4.38, 7.55, 0.0], [6.46, 8.78, 1.3], [5.68, 11.27, 1.55], [5.68, 11.27, 23.87], [6.46, 8.78, 24.12], [2.16, 2.19, 3.5], [1.84, 5.49, 3.8], [4.32, 4.52, 3.88], [-0.27, 1.55, 4.22], [0.35, 3.46, 5.94], [1.89, 0.53, 6.32], [2.49, 5.76, 6.39], [4.03, 2.84, 6.7], [4.68, 4.72, 8.48], [0.0, 1.81, 8.72], [2.57, 0.83, 8.84], [2.22, 4.04, 9.22], [2.82, 5.85, 11.03], [0.64, 1.92, 11.35], [4.24, 2.86, 11.34], [0.36, 5.27, 11.53], [0.34, 5.15, 13.8], [4.26, 2.88, 13.96], [0.61, 1.89, 14.03], [2.75, 5.8, 14.33], [2.08, 3.99, 16.21], [2.4, 0.71, 16.56], [-0.06, 1.72, 16.63], [4.54, 4.63, 16.95], [3.93, 2.76, 18.66], [2.42, 5.69, 19.03], [1.79, 0.47, 19.13], [0.28, 3.4, 19.48], [-0.33, 1.52, 21.18], [4.26, 4.48, 21.53], [1.8, 5.46, 21.62], [2.12, 2.16, 21.93], [0.33, 8.41, 3.49], [0.02, 11.74, 3.8], [2.48, 10.76, 3.85], [-2.1, 7.79, 4.22], [-1.48, 9.72, 5.92], [0.03, 6.75, 6.26], [0.68, 11.98, 6.37], [2.21, 9.07, 6.69], [2.79, 10.95, 8.38], [-1.73, 8.02, 8.72], [0.82, 7.1, 8.7], [0.35, 10.29, 9.2], [1.06, 12.07, 11.05], [-1.15, 8.09, 11.32], [2.5, 9.18, 11.41], [-1.43, 11.44, 11.58], [-1.54, 11.39, 13.84], [2.41, 9.04, 14.12], [-1.2, 8.1, 14.03], [0.81, 12.1, 14.46], [0.26, 10.22, 16.26], [0.57, 6.92, 16.57], [-1.87, 7.91, 16.61], [2.69, 10.86, 17.02], [2.1, 8.99, 18.72], [0.58, 11.93, 19.06], [-0.04, 6.68, 19.13], [-1.56, 9.64, 19.48], [-2.15, 7.75, 21.18], [2.43, 10.72, 21.55], [-0.03, 11.7, 21.63], [0.29, 8.39, 21.93], [6.44, 8.43, 3.5], [6.12, 11.72, 3.81], [8.58, 10.74, 3.87], [4.01, 7.79, 4.24], [4.65, 9.7, 5.97], [6.16, 6.77, 6.32], [6.78, 11.98, 6.4], [8.28, 9.02, 6.75], [8.89, 10.89, 8.38], [4.36, 7.99, 8.85], [6.77, 7.0, 8.92], [6.44, 10.37, 9.41], [7.75, 12.04, 10.89], [5.09, 8.36, 11.45], [8.57, 9.23, 11.41], [3.73, 11.35, 11.6], [4.28, 11.3, 13.88], [8.48, 9.1, 14.05], [4.86, 8.15, 14.06], [7.07, 12.07, 14.53], [6.36, 10.22, 16.23], [6.68, 6.92, 16.54], [4.23, 7.88, 16.63], [8.81, 10.86, 16.98], [8.21, 8.99, 18.7], [6.69, 11.93, 19.05], [6.06, 6.7, 19.13], [4.55, 9.63, 19.48], [3.95, 7.75, 21.19], [8.54, 10.71, 21.54], [6.08, 11.7, 21.62], [6.39, 8.39, 21.93], [5.39, 0.02, 2.48], [4.42, 2.54, 2.75], [0.45, 3.71, 3.66], [1.45, 0.03, 4.0], [3.59, 1.26, 4.97], [2.6, 3.77, 5.22], [-1.36, 4.97, 6.13], [5.72, 1.3, 6.48], [1.77, 2.56, 7.43], [0.78, 5.01, 7.73], [2.97, 6.23, 8.7], [3.96, 2.55, 8.97], [-0.06, 3.71, 9.92], [-0.8, 6.23, 9.88], [2.06, 3.68, 11.43], [5.06, 1.11, 12.67], [4.16, 4.84, 12.69], [2.06, 3.58, 14.01], [2.84, 1.05, 14.27], [-1.12, 6.14, 15.23], [-0.2, 3.65, 15.43], [3.81, 2.48, 16.36], [2.81, 6.15, 16.7], [0.69, 4.93, 17.71], [1.68, 2.45, 17.97], [5.64, 1.23, 18.9], [-1.44, 4.92, 19.26], [2.54, 3.71, 20.18], [3.53, 1.22, 20.44], [1.4, -0.0, 21.43], [0.41, 3.68, 21.76], [4.4, 2.52, 22.67], [5.38, 0.0, 22.94], [3.57, 6.26, 2.48], [2.6, 8.76, 2.75], [-1.38, 9.95, 3.64], [-0.39, 6.25, 3.98], [1.76, 7.5, 4.96], [0.78, 10.0, 5.19], [-3.19, 11.25, 6.18], [3.9, 7.53, 6.53], [-0.03, 8.8, 7.37], [-1.04, 11.24, 7.71], [1.04, 12.47, 8.69], [2.13, 8.83, 9.0], [-1.93, 9.9, 9.98], [-2.91, 12.5, 10.28], [1.11, 7.42, 11.05], [0.26, 9.87, 11.4], [3.25, 7.41, 12.67], [2.08, 10.98, 12.96], [0.18, 9.84, 14.07], [1.0, 7.31, 14.34], [-3.0, 12.39, 15.2], [-2.01, 9.86, 15.45], [1.97, 8.7, 16.44], [0.97, 12.4, 16.77], [-1.15, 11.17, 17.73], [-0.16, 8.67, 17.99], [3.81, 7.46, 18.9], [-3.27, 11.16, 19.24], [0.7, 9.94, 20.21], [1.69, 7.44, 20.45], [-0.43, 6.22, 21.43], [-1.42, 9.91, 21.76], [2.57, 8.75, 22.67], [3.54, 6.23, 22.94], [9.68, 6.26, 2.46], [8.7, 8.76, 2.75], [4.73, 9.94, 3.67], [5.72, 6.26, 4.0], [7.86, 7.5, 4.98], [6.88, 9.99, 5.24], [2.94, 11.23, 6.12], [10.01, 7.51, 6.48], [6.05, 8.75, 7.49], [5.08, 11.24, 7.76], [7.23, 12.49, 8.65], [8.14, 8.83, 9.08], [4.23, 9.96, 9.94], [3.22, 12.57, 9.94], [7.2, 7.38, 11.15], [9.28, 7.4, 12.73], [8.37, 11.04, 12.91], [6.23, 9.91, 13.98], [7.04, 7.38, 14.28], [3.08, 12.42, 15.31], [4.1, 9.85, 15.56], [8.08, 8.7, 16.42], [7.09, 12.41, 16.76], [4.96, 11.17, 17.73], [5.94, 8.68, 17.97], [9.92, 7.47, 18.91], [2.84, 11.17, 19.28], [6.81, 9.94, 20.2], [7.79, 7.45, 20.45], [5.67, 6.22, 21.43], [4.68, 9.91, 21.76], [8.68, 8.75, 22.67], [9.65, 6.24, 22.94], [3.53, -0.68, 12.32]]}, "notes_on_the_results": {"doubts": ["For Al in place of Ni, with one Ni vacancy, in the perfect crystal: its route in any direction passes a form with an atom on another element's site, and such routes weren't sought systematically."]}, "run_times": ["search for forms and paths on the learned potential PET-MAD (239 atoms): 19,181 s on 16 vCPUs (AMD EPYC 9755).", "r²SCAN relaxations of forms, paths and saddles in the DFT code, 7 runs (239 atoms): 30 to 153 s each on one H100.", "force constants on the learned potential PET-MAD, from which DFT's optimiser starts, 5 runs (239 atoms): 140 to 688 s each on 8 vCPUs (AMD EPYC 9755).", "search for forms and paths on the learned potential PET-MAD, 10 runs (95 to 239 atoms): 2 to 1,708 s each on 8 vCPUs (AMD EPYC, AMD EPYC 9755, Intel Xeon).", "r²SCAN single point, with a search for lower electronic states, in the DFT code, 5 runs (239 atoms): 59 to 90 s each on one H100.", "PBEsol stresses of the perfect crystal, for its lattice, in the DFT code (8 atoms): 54 s on 16 vCPUs (AMD EPYC).", "PBEsol single point, with a search for lower electronic states, in the DFT code, 3 runs (239 atoms): 31 to 35 s each on one H100.", "RPBE stresses of the perfect crystal, for its lattice, in the DFT code (8 atoms): 49 s on 16 vCPUs (AMD EPYC).", "RPBE single point, with a search for lower electronic states, in the DFT code, 3 runs (239 atoms): 31 to 33 s each on one H100.", "r²SCAN single point, with a search for lower electronic states, in the DFT code (240 atoms): 58 s on one H200.", "PBEsol single point, with a search for lower electronic states, in the DFT code (240 atoms): 27 s on one H200.", "RPBE single point, with a search for lower electronic states, in the DFT code (240 atoms): 39 s on one H200.", "r²SCAN relaxations of forms, paths and saddles in the DFT code, 13 runs (95 atoms): 121 to 1,124 s each on 8 vCPUs (AMD EPYC, AMD EPYC 9755, AMD EPYC 9845, Intel Xeon).", "r²SCAN single point, with a search for lower electronic states, in the DFT code, 7 runs (95 to 96 atoms): 413 to 872 s each on 8 vCPUs (AMD EPYC, AMD EPYC 9755).", "PBEsol single point, with a search for lower electronic states, in the DFT code, 3 runs (95 to 96 atoms): 172 to 245 s each on 8 vCPUs (AMD EPYC, AMD EPYC 9755, Intel Xeon).", "RPBE single point, with a search for lower electronic states, in the DFT code, 3 runs (95 to 96 atoms): 156 to 389 s each on 8 vCPUs (AMD EPYC, AMD EPYC 9755)."]}